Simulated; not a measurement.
{"formula": "Rb2TlMn2F7", "space_group": "I4/mmm", "property": "band gap", "method": {"name": "HSE06, without phonons or spin–orbit coupling, but for the values that name the coupling", "program": "dft", "known_error": "In our tests on 44 magnetic insulators of 3d metals, HSE06 missed the measured gap, mostly an edge of absorption, by 0.7 eV on average, and was usually too wide."}, "notes": ["Whether the gap is direct is judged in the zone of the magnetic cell, which is twice as large as the crystal's primitive cell and folds its bands.", "Excitations within a partly filled d shell can absorb light far below this gap.", "That is with the moments along c, and is only an estimate, since a magnet's band edges may be other states in the two methods.", "The remaining notes are on the crystal's structure and ground state.", "r²SCAN+U can choose the wrong magnetic order, or give one to a crystal that really has none."], "values": {"band_gap_eV": 4.79, "gap_type": "indirect", "least_direct_gap_eV": 4.83, "band_gap_with_spin_orbit_eV": 4.49, "sizes_of_the_largest_moments_within_atomic_spheres_μB": {"Mn": 4.25}}, "structure": {"cell": {"a": 4.238, "c": 22.319}, "sites": [["Rb", "4e", 0, 0, 0.1855], ["Tl", "2a", 0, 0, 0], ["Mn", "4e", 0, 0, 0.4045], ["F", "2b", 0, 0, 0.5], ["F", "4e", 0, 0, 0.3103], ["F", "8g", 0, 0.5, 0.0953]], "relaxed_in": "r²SCAN+U (U = 1.7 eV on Mn)", "starting_structure": "a calculated one from the Alexandria database"}, "ground_state": {"method": "r²SCAN+U", "program": "dft", "energy_above_hull_meV_per_atom": 22, "band_gap_eV": 3.8, "band_gap_with_spin_orbit_eV": 3.49, "magnetic_order": "antiferromagnetic"}, "notes_on_the_results": {"notes": ["The gap with spin–orbit coupling is HSE06's, less the 0.30 eV that the coupling takes from the gap in r²SCAN+U on this structure."]}, "run_times": {"this_property": ["HSE06 single point with band energies (24 atoms, 20 k-points, bands at 5 k-points, spin-polarised): 46 s on 16 vCPUs (AMD EPYC)."]}}